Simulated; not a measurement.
{"formula": "La12Ru6In", "space_group": "Im-3", "property": "orbital make-up of the electronic states", "method": {"name": "r²SCAN, with Löwdin's projections of the states", "program": "our DFT code", "known_error": "In our tests on 61 crystals, our DFT code and VASP agreed within 0.05 eV on a centre and 1 point on a share nine times in ten, but another choice of orbitals often changes a share by 10 to 60% of itself, and typically moves a centre by 0.1 eV, or by 0.3 for an early metal's d and 0.7 for a metal's p."}, "notes": ["Our DFT code projects the states on free atoms' orbitals, made orthogonal by Löwdin's method, and our own script averages over energy, so counts and shares are approximate.", "A shell's centre is the mean energy of the middle 80% of its filled states, over all its element's atoms, and its marks are the means around their 10% and 90% points. Its count includes its share of the bonds, so a formally empty shell has one too.", "Energies are from the Fermi level, and states are counted down to −12 eV, or −17 for La 5d, In 5s and In 5p. A shell may have gaps between its marks, so its centre is a mean and needn't be a level. Weight in a distant band can pull a mark far out, and the centre too.", "Densities of states are of both spins, and are converged to about 5%, except beside narrow peaks and in dips. Those at the Fermi level are averaged over about 0.1 eV, so beside a steep edge they take in its tail.", "The rest of the states lies in shells that aren't named, such as most elements' outer s, or in no orbital, as between the atoms. Most metals' empty p shells aren't projected on, so their neighbours' counts and shares take in part of that weight.", "The d shell of La is wide enough to take in part of the neighbours' states, so its weight in the filled states and at the Fermi level can be too high.", "The f shell of La is empty in the free atom, so its count is mixed in from other states, and its weight in the filled states and at the Fermi level depends much on the projection.", "These states are calculated without spin–orbit coupling, which would split In 5p."], "values": {"filled_shells": {"La 5d": {"electrons_per_atom": 2.1, "centre_eV": -1.65, "lower_mark_eV": -3.1, "upper_mark_eV": -0.2}, "La 4f": {"electrons_per_atom": 0.2, "centre_eV": -1.49, "lower_mark_eV": -2.7, "upper_mark_eV": -0.2}, "Ru 4d": {"electrons_per_atom": 7.4, "centre_eV": -1.96, "lower_mark_eV": -2.9, "upper_mark_eV": -0.8}, "In 5s": {"electrons_per_atom": 1.4, "centre_eV": -5.23, "lower_mark_eV": -5.4, "upper_mark_eV": -3.0}, "In 5p": {"electrons_per_atom": 2.1, "centre_eV": -1.29, "lower_mark_eV": -2.5, "upper_mark_eV": -0.4}}, "states_at_the_fermi_level_per_eV_per_atom": 0.95, "mean_states_per_eV_per_atom_in_ranges_from_the_fermi_level": {"−1.5 to 0 eV": 1.06, "−0.3 to 0 eV": 1.08, "0 to 0.3 eV": 0.71, "0 to 1.5 eV": 0.94}, "shares_at_the_fermi_level_percent": {"La 5d": 55, "Ru 4d": 19, "La 4f": 5, "In 5p": 3, "the rest": 17}, "states_at_the_fermi_level_per_eV_per_atom_of_its_element": {"La 5d": 0.83, "La 4f": 0.082, "Ru 4d": 0.58, "In 5s": 0.08, "In 5p": 0.56}}, "structure": {"cell": {"a": 10.328}, "sites": [["La", "24g", 0, 0.1967, 0.3127], ["Ru", "12e", 0.1342, 0, 0.5], ["In", "2a", 0, 0, 0]], "relaxed_in": "r²SCAN", "starting_structure": "a calculated one from the Alexandria database"}, "ground_state": {"method": "r²SCAN", "program": "our DFT code", "energy_above_hull_meV_per_atom": 73, "magnetic_order": "none"}, "notes_on_the_results": {"notes": ["Within 1.5 eV of the Fermi level the density of states, per eV and atom and averaged over about 0.1 eV, is highest (1.43) at the upper end of that range. Within 1.5 eV of the Fermi level it is lowest (0.65) at +0.15 eV."]}, "run_times": {"this_property": ["Our DFT code, r²SCAN single point with density of states (19 atoms, 5×5×5 k-mesh, 9×9×9 k-mesh for the density of states): 69 s on 16 vCPUs (Intel Xeon)."]}}